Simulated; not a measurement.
{"formula": "C6H12N6O10Zn", "space_group": "P-1", "property": "large polarons", "method": {"name": "r²SCAN+rVV10, by Fröhlich's model and Feynman's solution of it, from the band masses, the Born charges and the vibrations at Γ, with the response to a field in r²SCAN", "program": "dft", "known_error": "In our tests on six simple semiconductors and halides, the electrons' coupling lay within 20% of the value that follows from measurements in five (listed by Devreese, arXiv:cond-mat/0004497) and was half of it in CuCl (whose measured phonon we took from memory), and holes, edges of d or f bands and compounds of Pb, Bi or Po weren't tested."}, "notes": ["Masses are in electron masses, at the polar phonons' energy from each band edge, and α is the Fröhlich coupling. The model leaves out short-range forces, which can trap a carrier whatever its α.", "Here k is in the reciprocal vectors of the cell that is given.", "The remaining notes are on the crystal's structure and ground state.", "The gap in r²SCAN+rVV10 is typically 20 to 30% too narrow, by our tests."], "values": {"electron_frohlich_coupling": 13.1, "electron_polaron_binding_meV": null, "electron_polaron_mass_m_e": null, "hole_frohlich_coupling": null, "hole_polaron_binding_meV": null, "hole_polaron_mass_m_e": null, "mean_longitudinal_polar_phonon_meV": 38}, "structure": {"cell": {"a": 6.146, "b": 7.479, "c": 7.887, "alpha": 103.77, "beta": 101.89, "gamma": 109.22}, "sites": [["Zn", "1a", 0, 0, 0], ["C", "2i", 0.3542, 0.1209, 0.3652], ["C", "2i", 0.395, 0.7661, 0.3058], ["C", "2i", 0.4908, 0.0924, 0.5153], ["O", "2i", 0.0479, 0.2301, 0.5764], ["O", "2i", 0.1608, 0.8769, 0.809], ["O", "2i", 0.2284, 0.5105, 0.8058], ["O", "2i", 0.2403, 0.5061, 0.5315], ["O", "2i", 0.2494, 0.2973, 0.0436], ["N", "2i", 0.1714, 0.4149, 0.6354], ["N", "2i", 0.2496, 0.9795, 0.2044], ["N", "2i", 0.2719, 0.8014, 0.1707], ["H", "2i", 0.0855, 0.8408, 0.6769], ["H", "2i", 0.1799, 0.7572, 0.8259], ["H", "2i", 0.2134, 0.3605, 0.9514], ["H", "2i", 0.3278, 0.2589, 0.3769], ["H", "2i", 0.3998, 0.6183, 0.2725], ["H", "2i", 0.4198, 0.3205, 0.0686]], "relaxed_in": "r²SCAN+rVV10", "starting_structure": "a measured one from the Crystallography Open Database"}, "ground_state": {"method": "r²SCAN+rVV10", "program": "dft", "energy_above_hull_meV_per_atom": 422, "magnetic_order": "none"}, "notes_on_the_results": {"notes": ["ε∞ is 2.75 and ε₀ is 5.02, and 1/ε∞ − 1/ε₀, as a mean over directions, is 0.165. The longitudinal polar modes that screen most lie between 14 and 170 meV. One mean stands for them only roughly.", "Electrons, at a point near k = (0.11, −0.64, 0.32): the conductivity mass is 11, and α uses ⟨√m⟩² = 14. Summed over the polar modes, α is 13.08, and with a mean phonon of 39 meV the length √(ħ/2mω) is 2.7 Å. The polaron is bound by 811 meV, and its mass is 12000. With the band's anisotropy, the coupling is taken to add to the polaron's mass as α = 15.97 would in a round band. By direction and band, the masses run from about 5.3 to 31 or more, so one mass stands for them only roughly. The polaron's binding and mass count as no value, since so strongly coupled a carrier may well trap itself and hop, which a large polaron's model doesn't describe.", "Holes, at Γ: the conductivity mass is 2.5, and α uses ⟨√m⟩² = 6.1. Summed over the polar modes, α is 8.88, and with a mean phonon of 38 meV the length √(ħ/2mω) is 4.0 Å. The polaron is bound by 434 meV, and its mass is 4000. With the band's anisotropy, the coupling is taken to add to the polaron's mass as α = 17.53 would in a round band. By direction and band, the masses run from about 0.81 to 190 or more, so one mass stands for them only roughly. The polaron's binding and mass are unsure, since so strongly coupled a carrier may well trap itself and hop, which a large polaron's model doesn't describe. None of these numbers for the holes counts as a value, since in some directions their band turns back short of the energy at which its mass is fitted, which can make the conductivity mass several times too light, and since in r²SCAN+rVV10 another valley at a point near k = (0.24, 0.44, −0.23), or a flat stretch of the band, lies within 0.05 eV of their edge, and the model leaves that out.", "The remaining notes are on the crystal's structure and ground state.", "Its volume ends 6% smaller than in the measured structure from which it began. The calculation leaves out thermal and zero-point expansion."]}, "run_times": {"this_property": ["r²SCAN+rVV10 finite-difference Γ-point phonons with their ground state (35 atoms, 60 k-points): 16 min on 16 vCPUs (Intel Xeon).", "r²SCAN DFPT permittivity and Born charges with their ground state (35 atoms, 60 k-points, further k-points of its own for the field's response): 28 s on 16 vCPUs (AMD EPYC).", "r²SCAN+rVV10 single point with band energies, 5 runs (35 atoms, 36 k-points): from 5 s (bands at 1 k-point) to 37 s (bands at 393 k-points) on 16 vCPUs (Intel Xeon), summing to 79 s.", "Together these used 4.7 vCPU-hours."]}}